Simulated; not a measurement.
{"formula": "Ti3SnO8", "space_group": "P2", "property": "barrier to an ion's migration", "of": {"ion": "O", "charge": -2, "mechanism": "vacancy", "path": "the easiest"}, "method": {"name": "HSE06 in a supercell, on paths from nudged elastic bands in the learned potential PET-MAD", "program": "The DFT code, with UPET 0.3.1 and ASE 3.30 for the paths", "known_error": "In our tests on 21 barriers of charged defects in insulators, nearly all of them vacancies, HSE06 missed the measured one by 0.16 eV on average and was too low in 17, where r²SCAN missed by 0.13 eV."}, "notes": ["The barrier is the least energy, above the lowest form of one isolated vacancy, at which the hops that were found join into an endless path. The energy to make the vacancy, its binding to other defects, and zero-point motion are left out.", "The supercell has 48 atoms and repeats every 8.8 Å, with the crystal's lattice held. The vacancy is made by removing O²⁻, against a uniform background charge, so no polaron goes with it. The lattice is r²SCAN's, and HSE06's own could give another barrier. The potential has no notion of charge, so its own energies may be those of another charge.", "The potential's own figures come from structures that the learned potential PET-MAD relaxed and DFT didn't. The potential was trained on r²SCAN, and has no notion of charge.", "HSE06 samples the supercell's whole zone with one special k-point.", "The limiting hop is that of DFT's path, and needn't be the one that sets the potential's own barrier.", "Within one search, any second potential only recalculates the energies, with no atom moved, and its figures aren't given here.", "An element's sites are numbered in the order in which the structure lists them.", "The search follows a limited number of forms and hops, and can miss a lower path.", "Fixed settings of the search for hops, unless a run says otherwise: BFGS relaxes the defect's forms to 0.015 eV/Å or for 150 steps, whichever comes first. Each hop is first relaxed halfway along, in up to 5 of the roomiest ways past the atoms in between. Only hops that may bear on a barrier, and a few more, get a band, by one of those ways. Another way gets one only if its middle lies below that band's top, so a lower way can be missed. A band starts with 5 to 9 images between its ends, and has springs of 1 eV/Å² and the improved tangent. FIRE moves it to 0.3 eV/Å or for 25 steps, and then, with its top image climbing and looser limits for the others, to 0.04 eV/Å or for 80 steps. A band that passes a resting place is split there. A top image that hasn't settled is then moved on its own, by BFGS. A hop is given up if its ends relax to other places, if over 0.12 eV/Å is left on its top image, or if an atom jumps over 2.2 Å between images. In a larger cell BFGS relaxes each form and saddle to 0.01 eV/Å or for 110 steps, with a saddle kept from moving along its unstable mode, or along its band if none is found. It counts as lost there if its fastest atom's distance to one of its 4 nearest neighbours changes by over 0.3 Å. Any band still running 120 minutes into the search is stopped, and so is any relaxation at 180 minutes.", "Fixed settings of the denser bands in PET-MAD: up to 12 hops that still have no saddle, and may decide the easiest path or the barrier that was asked for, get such bands from two starts, and keep the lower. Those have 7 to 35 images between their ends, whatever number the run has set, and springs of 5 eV/Å². FIRE moves them whole for up to 250 steps, and only then do their top images climb, by BFGS. They are given up 220 minutes into the search, and in this potential the search's other two limits on time are 180 minutes longer than usual.", "Fixed settings of DFT's correction of a hop: it takes up to 10 quasi-Newton steps, which start from the potential's force constants and move no atom over 0.2 Å. They end once the next is predicted to change the energy by under 0.02 eV, or 0.06 after the last that is allowed, and that change is added. A saddle whose first forces reach 0.15 eV/Å (rms) is also tested by a step off it, if any step is left. HSE06 takes its own such steps after the semilocal functional's, from that one's geometry and force constants wherever it has settled the cell.", "The values leave out spin–orbit coupling.", "The remaining notes are on the crystal's structure and ground state.", "The gap in r²SCAN is typically 20 to 30% too narrow, by our tests."], "caution": "Some of these results are doubtful; see the notes after them.", "structure": {"cell": {"a": 4.599, "b": 5.589, "c": 4.97, "beta": 90.49}, "sites": [["Ti", "1a", 0, 0, 0], ["Ti", "1b", 0, 0.658, 0.5], ["Ti", "1c", 0.5, 0.5131, 0], ["Sn", "1d", 0.5, 0.1578, 0.5], ["O", "2e", 0.2188, 0.9296, 0.6772], ["O", "2e", 0.2324, 0.7054, 0.175], ["O", "2e", 0.2651, 0.2091, 0.155], ["O", "2e", 0.2694, 0.4453, 0.6739]], "relaxed_in": "r²SCAN", "starting_structure": "a calculated one from the Alexandria database"}, "values": {"barrier_eV": 1.45, "path_crosses_the_crystal": "along c", "hops_calculated_in_DFT": [{"between": "O2 and O1", "length_Å": 2.54, "saddle_above_the_lowest_form_eV": 0.99}, {"between": "O3 and O4", "length_Å": 2.65, "saddle_above_the_lowest_form_eV": 1.21}, {"between": "O2 and O1", "length_Å": 2.77, "direction": "along ⟨012⟩", "saddle_above_the_lowest_form_eV": 1.38}, {"between": "O3 and O4", "length_Å": 2.9, "direction": "along ⟨012⟩", "saddle_above_the_lowest_form_eV": 1.44}, {"between": "O2 and O1", "length_Å": 2.79, "direction": "along ⟨012⟩", "saddle_above_the_lowest_form_eV": 1.45}, {"between": "O2 and O3", "length_Å": 2.78, "saddle_above_the_lowest_form_eV": 1.5}, {"between": "O2 and O3", "length_Å": 2.82, "saddle_above_the_lowest_form_eV": 1.51}, {"between": "O3 and O3", "length_Å": 2.66, "direction": "in the ac plane", "saddle_above_the_lowest_form_eV": 1.54}, {"between": "O2 and O4", "length_Å": 2.81, "saddle_above_the_lowest_form_eV": 1.6}, {"between": "O3 and O4", "length_Å": 2.73, "direction": "along ⟨012⟩", "saddle_above_the_lowest_form_eV": 1.64}, {"between": "O2 and O4", "length_Å": 2.89, "saddle_above_the_lowest_form_eV": 1.71}, {"between": "O1 and O1", "length_Å": 2.66, "direction": "in the ac plane", "saddle_above_the_lowest_form_eV": 1.75}, {"between": "O2 and O4", "length_Å": 2.88, "saddle_above_the_lowest_form_eV": 1.8}, {"between": "O3 and O1", "length_Å": 2.85, "saddle_above_the_lowest_form_eV": 1.82}, {"between": "O3 and O1", "length_Å": 3.04, "saddle_above_the_lowest_form_eV": 1.9}, {"between": "O4 and O1", "length_Å": 2.72, "saddle_above_the_lowest_form_eV": 1.95}, {"between": "O4 and O4", "length_Å": 2.75, "direction": "in the ac plane", "saddle_above_the_lowest_form_eV": 1.96}, {"between": "O2 and O1", "length_Å": 2.91, "saddle_above_the_lowest_form_eV": 1.97}, {"between": "O3 and O1", "length_Å": 2.85, "saddle_above_the_lowest_form_eV": 2.1}, {"between": "O3 and O1", "length_Å": 2.96, "saddle_above_the_lowest_form_eV": 2.14}, {"between": "O4 and O1", "length_Å": 2.89, "saddle_above_the_lowest_form_eV": 2.15}], "energy_above_the_lowest_form_eV": {"O2": 0.0, "O3": 0.13, "O4": 0.33, "O1": 0.38}, "neighbours_of_the_moving_ion": {"at_the_limiting_saddle": "1 Ti at 1.84 Å and 1 Sn at 2.13 Å", "nearest_other_atom_there": "Ti at 2.38 Å", "nearest_Ti_there_had_they_not_moved": "1.71 Å", "nearest_Ti_when_it_is_on_its_lattice_site": "2 at 1.94 to 2.02 Å"}, "by_the_learned_potential_alone": {"barrier_without_size_correction_eV": null, "energies_along_the_limiting_hop_without_size_correction_eV": [0.66, 1.18, 1.81, 2.02, 1.85, 0.85, 0.0], "limiting_hop_bows_by_Å": 0.3}}, "ground_state": {"method": "r²SCAN", "program": "dft", "energy_above_hull_meV_per_atom": 23, "magnetic_order": "none"}, "notes_on_the_results": {"notes": ["As the potential relaxes it in this supercell, without DFT, the vacancy is lowest at O1. It is 0.40 eV higher at O3, 0.66 eV higher at O2 and 0.85 eV higher at O4. As DFT relaxed O1, an atom moved 0.9 Å, so its energy may be another form's.", "The potential's figures are counted from its own lowest form, which it puts 0.66 eV below the one that is lowest in HSE06.", "The barrier isn't corrected for the strain between the defect and its periodic copies, which is often worth 0.1 eV. The potential's correction, from a cell of 288 atoms (15.0 Å), wasn't applied, since the potential misses HSE06's energy for a form or saddle here by over 0.2 eV. With the larger cell's energies, the potential's own barrier would go from 1.93 to 1.36 eV. No elastic band was run there, and its forms and saddles were only relaxed again, so one of them may have turned into another. By a sum over point charges, the charge's interaction with its copies makes the barrier too high by about 0.8 eV divided by the static permittivity, which wasn't calculated.", "For comparison, r²SCAN by the DFT code puts the limiting saddle 1.37 eV above the same form of the vacancy, in the same supercell, where HSE06 has 1.45.", "On the vacancy as r²SCAN had relaxed it, HSE06 found forces of 0.14 eV/Å (rms), and took 1 step, which moved atoms by up to 0.02 Å. On the saddle as r²SCAN had relaxed it, HSE06 found forces of 0.15 eV/Å (rms), and took 1 step, which moved atoms by up to 0.15 Å.", "Of 40 candidate hops, the potential has a finished band for 21. Those with no finished band include one from O4 to O4, of 3.01 Å in the ac plane, whose roughly relaxed middle lies at 2.78 eV.", "HSE06's barrier was sought only for the easiest path. In the semilocal functional, the easiest path takes 1.37 eV, and joining hops into one network in all three directions takes 1.47 eV, by a calculation that rests partly on structures which only the potential relaxed.", "The potential's own barrier has no value, since the vacancy's forms shift against each other by 2.06 eV between supercells of 48 and 288 atoms. Taken as they stand, its energies give 1.93 eV in this supercell."]}, "run_times": {"this_property": ["HSE06 single point, 64 runs: from 10 s to 31 s (both of those: 47 atoms, 1 k-point, charged cell) on 16 vCPUs (AMD EPYC), summing to 18 min.", "r²SCAN single point, 112 runs: from 7 s (12 atoms, 48 k-points) to 13 s (47 atoms, 1 k-point, charged cell) on 4 vCPUs (AMD EPYC), summing to 18 min.", "The learned potential PET-MAD, relaxations and nudged elastic bands for a vacancy's hops, then single points of the smaller cell in PET-OMat (47 atoms, at least 21 paths, minima and saddles relaxed again with 287 atoms): 29 min on 16 vCPUs (AMD EPYC).", "The learned potential PET-MAD, finite-difference Hessian to precondition DFT's steps, 25 runs (47 atoms): 34 to 54 s each on 4 vCPUs (AMD EPYC), summing to 18 min.", "Together these used 15 vCPU-hours."]}}